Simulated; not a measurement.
{"formula": "Ce3In5", "space_group": "Cmcm", "property": "orbital make-up of the electronic states", "method": {"name": "r²SCAN, with Löwdin's projections of the states", "program": "our DFT code", "known_error": "In our tests on 61 crystals, our DFT code and VASP agreed within 0.05 eV on a centre and 1 point on a share nine times in ten, but another choice of orbitals often changes a share by 10 to 60% of itself, and typically moves a centre by 0.1 eV, or by 0.3 for an early metal's d and 0.7 for a metal's p."}, "notes": ["Our DFT code projects the states on free atoms' orbitals, made orthogonal by Löwdin's method, and our own script averages over energy, so counts and shares are approximate.", "A shell's centre is the mean energy of the middle 80% of its filled states, over all its element's atoms, and its marks are the means around their 10% and 90% points. Its count includes its share of the bonds, so a formally empty shell has one too.", "Energies are from the Fermi level, and states are counted down to −12 eV, or −17 for Ce 5d, In 5s and In 5p. A shell may have gaps between its marks, so its centre is a mean and needn't be a level. Weight in a distant band can pull a mark far out, and the centre too.", "Densities of states are of both spins, and are converged to about 5%, except beside narrow peaks and in dips. Those at the Fermi level are averaged over about 0.1 eV, so beside a steep edge they take in its tail.", "The rest of the states lies in shells that aren't named, such as most elements' outer s, or in no orbital, as between the atoms. Most metals' empty p shells aren't projected on, so their neighbours' counts and shares take in part of that weight.", "The d shell of Ce is wide enough to take in part of the neighbours' states, so its weight in the filled states and at the Fermi level can be too high.", "These states are calculated without spin–orbit coupling, which would split Ce 4f and In 5p.", "The remaining notes are on the crystal's structure and ground state.", "r²SCAN leaves the 4f electron of trivalent Ce at the Fermi level, which can make an insulator a metal. A partly filled 4f shell has several states in r²SCAN, and a calculation can end in one that is up to 0.1 eV per atom above the lowest.", "r²SCAN can give a metal moments that are too large, or that the real one lacks, and can choose the wrong order."], "values": {"filled_shells": {"Ce 5d": {"electrons_per_atom": 2.2, "centre_eV": -1.67, "lower_mark_eV": -5.2, "upper_mark_eV": -0.2}, "Ce 4f": {"electrons_per_atom": 1.1, "centre_eV": -0.45, "lower_mark_eV": -0.9, "upper_mark_eV": -0.2}, "In 5s": {"electrons_per_atom": 1.1, "centre_eV": -5.2, "lower_mark_eV": -7.6, "upper_mark_eV": -2.6}, "In 5p": {"electrons_per_atom": 2.0, "centre_eV": -1.96, "lower_mark_eV": -5.8, "upper_mark_eV": -0.4}}, "states_at_the_fermi_level_per_eV_per_atom": 0.8, "mean_states_per_eV_per_atom_in_ranges_from_the_fermi_level": {"−1.5 to 0 eV": 1.08, "−0.3 to 0 eV": 0.91, "0 to 0.3 eV": 0.74, "0 to 1.5 eV": 2.58}, "shares_at_the_fermi_level_percent": {"Ce 5d": 44, "In 5p": 29, "Ce 4f": 22, "In 5s": 2, "the rest": 3}, "states_at_the_fermi_level_per_eV_per_atom_of_its_element": {"Ce 5d": 0.94, "Ce 4f": 0.47, "In 5s": 0.031, "In 5p": 0.36}}, "structure": {"cell": {"a": 10.267, "b": 8.393, "c": 10.545}, "sites": [["Ce", "4c", 0, 0.126, 0.25], ["Ce", "8e", 0.2937, 0, 0], ["In", "4c", 0, 0.5102, 0.25], ["In", "8f", 0, 0.1969, 0.5517], ["In", "8g", 0.2115, 0.7852, 0.25]], "relaxed_in": "r²SCAN", "starting_structure": "a calculated one from the Open Quantum Materials Database"}, "ground_state": {"method": "r²SCAN", "program": "our DFT code", "energy_above_hull_meV_per_atom": 0, "magnetic_order": "ferrimagnetic"}, "notes_on_the_results": {"notes": ["Within 1.5 eV of the Fermi level the density of states, per eV and atom and averaged over about 0.1 eV, is highest (7.65) at the upper end of that range. Within 1.5 eV of the Fermi level it is lowest (0.61) at the lower end of that range."]}, "run_times": {"this_property": ["Our DFT code, r²SCAN single point with density of states, 2 runs (16 atoms, 700-point k-mesh for the density of states, spin-polarised): 4.5 min (144 k-points) and 9.9 min (405 k-points) on 16 vCPUs (AMD EPYC)."]}}